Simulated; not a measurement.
{"formula": "Sc3ZrCu2", "space_group": "P4/mmm", "property": "electric field gradients and quadrupole couplings", "method": {"name": "r²SCAN", "program": "dft", "known_error": "In our tests on 74 crystals, none a known magnet or with a U, 83 quadrupole couplings lay typically 10% from the measured ones, but small ones can be far off, and in four salts with nearly degenerate d orbitals Fe's Mössbauer splittings were mostly 1.6 to 3 times too large."}, "notes": ["The gradients are for atoms at rest. Vzz is the tensor's principal value of largest size. A coupling is the size of eQVzz/h, for the isotope's tabulated quadrupole moment Q (Stone, IAEA, INDC(NDS)-0833, 2021). A site's number counts its element's sites in the structure's order.", "The gradients are those of the magnetic state, whose order, uneven filling of the orbitals or slight distortion can give a site a gradient or an asymmetry that the structure's symmetry forbids. Where it makes a site's atoms differ, the largest is given. An NQR line leaves out the hyperfine field of that order, which would split it."], "caution": "Some of these results are doubtful; see the notes after them.", "structure": {"cell": {"a": 3.226, "c": 11.093}, "sites": [["Sc", "1a", 0, 0, 0], ["Sc", "2g", 0, 0, 0.2938], ["Zr", "1d", 0.5, 0.5, 0.5], ["Cu", "2h", 0.5, 0.5, 0.1465]], "relaxed_in": "r²SCAN", "starting_structure": "a calculated one from the Alexandria database"}, "values": {"sites": {"Sc1": {"Vzz_1e21_V_per_m2": 0.42, "asymmetry": 0.0, "isotope": "45Sc", "quadrupole_coupling_size_MHz": 2.21, "highest_NQR_line_MHz": 0.473}, "Sc2": {"Vzz_1e21_V_per_m2": -0.13, "asymmetry": 0.0, "isotope": "45Sc", "quadrupole_coupling_size_MHz": 0.709, "highest_NQR_line_MHz": 0.152}, "Zr": {"Vzz_1e21_V_per_m2": 0.81, "asymmetry": 0.0, "isotope": "91Zr", "quadrupole_coupling_size_MHz": 3.45, "highest_NQR_line_MHz": 1.04}, "Cu": {"Vzz_1e21_V_per_m2": -0.55, "asymmetry": 0.0, "Vzz_axis": "along c", "isotope": "63Cu", "quadrupole_coupling_size_MHz": 2.93, "highest_NQR_line_MHz": 1.47}}}, "ground_state": {"method": "r²SCAN", "program": "dft", "energy_above_hull_meV_per_atom": 31, "magnetic_order": "antiferromagnetic", "kind_of_order_is_decided_in_this_method": false}, "notes_on_the_results": {"notes": ["By Löwdin's projections, Cu's d orbitals hold 9.69 electrons, and dxy + dx²−y² − (dxz + dyz)/2 − dz² is 0.00, with z along the axis of Vzz. These counts move charge from anions to cations, so they compare only between sites with like neighbours, and to about 0.03 electron. A positive imbalance makes Vzz more positive, but uneven p orbitals, which aren't counted, often outweigh it.", "At Sc1, Sc2 and Zr, a coarser mesh of k-points may change the gradient by up to a quarter, or by 0.04 × 10²¹ V/m² where it is small.", "The remaining notes are on the crystal's structure and ground state.", "The magnetic order is undecided, since the lowest states are too close to rank with confidence. DFT often gives a metal weak moments that the real one lacks, so this one's may not be real."]}, "run_times": {"this_property": ["r²SCAN single point with electric field gradients, 2 runs (12 atoms, spin-polarised): 38 s (512 k-points) and 41 s (800 k-points) on 16 vCPUs (AMD EPYC).", "r²SCAN single point (12 atoms, 512 k-points, spin-polarised): 51 s on 16 vCPUs (AMD EPYC).", "Together these used 35 vCPU-minutes."]}}